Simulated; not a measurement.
{"formula": "K3In3RhO8", "space_group": "R-3m", "property": "band gap", "method": {"name": "HSE06, without phonons or spin–orbit coupling", "program": "dft", "known_error": "In our one test on a magnet of a 4d or 5d metal HSE06's gap was about 2 eV wider than the measured one, and in 44 magnetic insulators of 3d metals it missed by 0.7 eV on average."}, "notes": ["The least direct gap is taken within one spin.", "HSE06 with spin–orbit coupling isn't set up here for magnets.", "Spin–orbit coupling, which is left out, may change this gap.", "An atomic sphere holds only a third to three quarters of a 4d or 5d ion's spin.", "Coordinates of k are in the reciprocal axes of the conventional cell.", "The remaining notes are on the crystal's structure and ground state.", "r²SCAN can choose the wrong magnetic order, or give one to a crystal that really has none."], "caution": "Some of these results are doubtful; see the notes after them.", "values": {"band_gap_eV": 1.52, "gap_type": "indirect", "valence_top_at": "zone-boundary point k = (0, 0, 1.5)", "conduction_bottom_at": "Γ", "least_direct_gap_eV": 1.6, "least_direct_gap_at": "Γ", "band_gap_with_spin_orbit_eV": null, "sizes_of_the_largest_moments_within_atomic_spheres_μB": {"Rh": 0.64}}, "structure": {"cell": {"a": 6.484, "c": 18.445}, "sites": [["K", "9d", 0.5, 0, 0.5], ["In", "9e", 0.5, 0, 0], ["Rh", "3a", 0, 0, 0], ["O", "6c", 0, 0, 0.2726], ["O", "18h", 0.1549, 0.8451, 0.0575]], "relaxed_in": "r²SCAN", "starting_structure": "a calculated one from the Alexandria database"}, "ground_state": {"method": "r²SCAN", "program": "dft", "energy_above_hull_meV_per_atom": 18, "band_gap_eV": 0.19, "magnetic_order": "ferromagnetic", "kind_of_order_is_decided_in_this_method": false}, "notes_on_the_results": {"notes": ["Both edges belong to the minority spin.", "HSE06 can hold up moments and open a false gap in a compound of a 4d or 5d metal that is really a metal, as many ruthenates and molybdates are.", "The remaining notes are on the crystal's structure and ground state.", "The magnetic order is undecided, since the lowest states are too close to rank with confidence.", "The gap depends on the order: in r²SCAN and on the same k-points, another state, with opposed spins and no net moment, has a gap that is 0.10 eV wider.", "The ground state leaves out spin–orbit coupling, which is strong on Rh, and can change or remove the moments, and with them the order and any gap."]}, "run_times": {"this_property": ["HSE06 single point with band energies, 2 runs (15 atoms, 50 k-points, spin-polarised): 28 s (bands at 3 k-points) and 81 s (bands at 2 k-points) on 16 vCPUs."]}}